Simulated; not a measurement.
{"formula": "ZnRuO4", "space_group": "P2/c", "property": "surface energy and work function", "of": {"face": "(1 1 0)", "termination": "2 O, with ZnRu at 0.22 Å beneath it as cut"}, "method": {"name": "r²SCAN on a slab", "program": "dft", "known_error": "In our r²SCAN tests on four faces of Fe and Ni, work functions were 0.25 to 1.0 eV too low, and Fe's mean surface energy matched measurement; other magnets' are untested."}, "notes": ["The slab was started in the crystal's magnetic order, and no other was tried at the face.", "The surface stress is rough: in our test on one face of a metal, it went from 0.8 to 1.9 N/m with the mesh and the thickness.", "The moments are sizes, for each element's outermost atoms, however deep those lie. Each is within a sphere whose radius is about 0.4 of its atom's shortest bond, so a change in that bond at the face changes the value by that alone.", "The cut breaks 11.1 Ru–O (1.94 to 2.00 Å) and 11.1 Zn–O (2.05 to 2.15 Å) bonds per nm², for the two new faces together.", "The slab is bare and stoichiometric. A learned potential (PET-OMat) chose its cut and starting positions, from which r²SCAN relaxed it. A reconstruction may have been missed, and no other thickness was tried.", "The remaining notes are on the crystal's structure and ground state.", "r²SCAN can choose the wrong magnetic order, or give one to a crystal that really has none."], "caution": "The crystal's structure or ground state is in some doubt; see the notes after the results.", "values": {"surface_energy_J_per_m2": 0.63, "work_function_eV": 6.08, "tensile_surface_stress_averaged_over_directions_N_per_m": -0.1, "outer_atoms_move_out_from_slab_middle_A": {"O": {"least": 0.43, "greatest": 0.69}}, "moment_within_spheres_of_topmost_atoms_μB": {"Ru": 0.37}, "their_moment_within_spheres_in_the_crystal_μB": {"Ru": 0.8}}, "structure": {"cell": {"a": 4.575, "b": 5.546, "c": 5.027, "beta": 92.31}, "sites": [["Zn", "2e", 0, 0.1709, 0.25], ["Ru", "2f", 0.5, 0.6625, 0.25], ["O", "4g", 0.2374, 0.1314, 0.6033], ["O", "4g", 0.2838, 0.3869, 0.0706]], "relaxed_in": "r²SCAN", "starting_structure": "a calculated one from the Open Quantum Materials Database", "slab": {"atoms": 72, "thickness_A": 10.6, "surface_cell": {"a": 7.2, "b": 10.05, "gamma": 91.6}}}, "ground_state": {"method": "r²SCAN", "program": "dft", "energy_above_hull_meV_per_atom": 45, "magnetic_order": "antiferromagnetic"}, "notes_on_the_results": {"notes": ["Another cut of this face gives 0.66 J/m².", "The remaining notes are on the crystal's structure and ground state.", "In its magnetic order, a distortion strains the crystal by up to 0.2% and shifts atoms by up to 0.01 Å, which is averaged out in the structure that is given.", "Without a U, the gap in r²SCAN of a compound with moments on an open d shell can be several times too narrow.", "The ground state leaves out spin–orbit coupling, which is strong on Ru, and can change or remove the moments, and with them the order and any gap."]}, "run_times": {"this_property": ["The learned potential PET-OMat, first guess at the structure, which DFT may not use (24 atoms): 8 s on 4 vCPUs (Intel Xeon).", "The learned potential PET-OMat, screening and relaxations of candidate slabs, 4 runs: from 2.3 min (at most 96 atoms, 1 face) to 8.3 min (at most 96 atoms, 12 faces) on 16 vCPUs (AMD EPYC), summing to 17 min.", "r²SCAN relaxation in a fixed cell, 5 runs (spin-polarised, cell with vacuum): from 2.2 min (48 atoms, 56 k-points, 7 steps) to 4.1 min (72 atoms, 20 k-points, 9 steps) on 16 vCPUs (AMD EPYC), summing to 16 min.", "r²SCAN single point, 6 runs (spin-polarised): from 1.9 min (48 atoms, 72 k-points, cell with vacuum) to 4.6 min (72 atoms, 48 k-points, cell with vacuum) on 16 vCPUs (AMD EPYC), summing to 20 min.", "r²SCAN single point, 2 runs (24 atoms, spin-polarised): 79 s (912 k-points) and 1.7 min (864 k-points) on 16 vCPUs.", "Together these used 15 vCPU-hours.", "These runs were for 5 cuts of its faces together."]}}